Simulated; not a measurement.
{"formula": "Pb4Te3S", "space_group": "P4/mmm", "property": "relaxed structure and formation energy", "method": {"name": "r²SCAN+rVV10", "program": "dft"}, "notes": ["A learned potential took the relaxation's first steps, and DFT finished it. No distortion of lower symmetry was looked for, except any that an order of spins or orbitals brings, so the crystal may be unstable against one.", "The hull is built from a list of measured and predicted phases of these elements, in the same method. Most of those were relaxed by a learned potential and then loosely by DFT, which in a few left the potential's cell as it was.", "Without spin–orbit coupling, which lowers free atoms of Tl, Pb, Bi and Po, the cohesive energy is too high.", "A label such as Pb1 counts that element's sites, in the structure's order.", "The formation energy is relative to fcc Pb, trigonal Te and orthorhombic S₈.", "Our list of phases has no other structure of this formula, so none was compared.", "Without spin–orbit coupling, the gap in r²SCAN+rVV10 of a compound of Pb, Bi or Po can be far wider than the real one, as it is in PbTe and Bi₂Te₃.", "With spin–orbit coupling a gap in r²SCAN+rVV10 is usually too narrow, so it needn't be nearer the real one than the gap without."], "caution": "Some of these results are doubtful; see the notes after them.", "structure": {"cell": {"a": 4.513, "c": 12.705}, "sites": [["Pb", "1a", 0, 0, 0], ["Pb", "1b", 0, 0, 0.5], ["Pb", "2h", 0.5, 0.5, 0.2645], ["Te", "1c", 0.5, 0.5, 0], ["Te", "2g", 0, 0, 0.2515], ["S", "1d", 0.5, 0.5, 0.5]], "relaxed_in": "r²SCAN+rVV10", "before_relaxation": {"source": "a calculated one from the Alexandria database", "space_group": "P4/mmm", "cell": {"a": 4.561, "c": 12.833}, "sites": [["Pb", "1a", 0, 0, 0], ["Pb", "1b", 0, 0, 0.5], ["Pb", "2h", 0.5, 0.5, 0.2649], ["Te", "1c", 0.5, 0.5, 0], ["Te", "2g", 0, 0, 0.2515], ["S", "1d", 0.5, 0.5, 0.5]]}}, "values": {"formation_energy_eV_per_atom": -0.487, "energy_above_hull_meV_per_atom": 47, "cohesive_energy_eV_per_atom": 3.36, "band_gap_eV": 0.38, "gap_is_direct": true, "least_direct_gap_eV": 0.38, "density_g_per_cm3": 7.98, "volume_Å3_per_atom": 32.35, "magnetic_order": "none", "formation_energy_with_spin_orbit_eV_per_atom": -0.396, "band_gap_with_spin_orbit_eV": 0.0, "states_at_fermi_level_with_spin_orbit_per_eV_per_atom": null, "dimensions_of_bonding": 3, "is_polar": false, "nearest_neighbours_Å": {"Pb–S": 2.99, "Pb–Te": 3.16}, "neighbours": {"Pb1": "6 Te (4 at 3.19 and 2 at 3.20 Å) [PbTe₆ octahedron]", "Pb2": "2 Te at 3.16 Å and 4 S at 3.19 Å", "Pb3": "1 S at 2.99 Å and 5 Te (4 at 3.20 and 1 at 3.36 Å) [PbSTe₅ octahedron]", "Te1": "6 Pb (4 at 3.19 and 2 at 3.36 Å)", "Te2": "6 Pb (1 at 3.16 and 5 at 3.20 Å)", "S": "6 Pb (2 at 2.99 and 4 at 3.19 Å)"}, "lowest_mixture_of_other_formulas": [{"formula": "PbTe", "space_group": "Fm-3m", "share_of_atoms": 0.75, "formation_energy_eV_per_atom": -0.489, "structure_is_from": "the Materials Project"}, {"formula": "PbS", "space_group": "Fm-3m", "share_of_atoms": 0.25, "formation_energy_eV_per_atom": -0.671, "structure_is_from": "the Materials Project"}], "energy_above_that_mixture_meV_per_atom": 47}, "notes_on_the_results": {"notes": ["The values with spin–orbit coupling rest on a further run, with no atom moved. All the others leave it out. In our tests on four compounds of Pb, formation energies lay 0.12 eV per atom below measured enthalpies on average without the coupling, and 0.03 below with it. Its states at the Fermi level have no value with spin–orbit coupling, since the mesh of k-points doesn't resolve so few.", "With a gap as narrow as this crystal's, r²SCAN+rVV10 can put the wrong valley lowest, as it does in Ge.", "Through its 6 Te, Pb1 shares edges with 12 Pb, and corners with 6 Pb (Pb–Te–Pb 180°). Through its 2 Te and 4 S, Pb2 shares edges with 12 Pb, and corners with 6 Pb (Pb–Te/S–Pb 180°). Through its 5 Te and 1 S, Pb3 shares edges with 12 Pb, and corners with 6 Pb (Pb–S/Te–Pb 174 to 180°).", "No moments survive from a start with parallel spins.", "The band gap is direct, at X.", "With spin–orbit coupling it has no gap, as the valence and conduction bands touch."], "on_the_method": {"known_error": "On compounds with a large volume per atom in our tests, it missed measured formation enthalpies by 0.06 eV per atom and volumes by 1.7% on average. Its competing phases and elements may have used any of our builds. Put on one zero, their energies agreed within 0.13 meV per atom in nine of ten, but about one magnetic run in fifty ended in another state."}}, "run_times": {"relaxation_and_ground_state": ["The learned potential PET-MAD, first guess at the structure, which DFT may not use (8 atoms): 10 s on 4 vCPUs (AMD EPYC).", "r²SCAN+rVV10 single point, 2 runs (8 atoms): 12 s (50 k-points) and 14 s (32 k-points, spin-polarised) on 4 vCPUs (Intel Xeon).", "r²SCAN+rVV10 relaxation (8 atoms, 100 k-points, 7 steps): 27 s on 4 vCPUs (Intel Xeon).", "r²SCAN+rVV10 relaxation (8 atoms, 128 k-points, 4 steps): 4 s on 16 vCPUs (AMD EPYC).", "r²SCAN+rVV10 single point with band energies (8 atoms, 100 k-points, bands at 69 k-points): 13 s on 16 vCPUs (AMD EPYC).", "r²SCAN+rVV10 single point with band energies (8 atoms, 100 k-points, bands at 11 k-points): 15 s on 4 vCPUs (Intel Xeon).", "r²SCAN+rVV10+SOC single point with band energies, 2 runs (8 atoms, 50 k-points): 5 s (bands at 12 k-points) and 16 s (with a search for the band edges over many further k-points) on 16 vCPUs (AMD EPYC).", "r²SCAN+rVV10+SOC single point with density of states (8 atoms, 147 k-points, 1,176-point k-mesh for the density of states): 2.3 min on 16 vCPUs (Intel Xeon).", "Together these used 52 vCPU-minutes."]}}